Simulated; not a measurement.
{"formula": "TaNbSn", "space_group": "I4mm", "property": "Mössbauer parameters", "of": {"nucleus": "119Sn"}, "method": {"name": "r²SCAN", "program": "dft", "known_error": "In our tests its isomer shifts missed 27 measured ones by 0.12 mm/s on average, and its splittings were typically a quarter off, and too large for tin(II)."}, "notes": ["The parameters are for atoms at rest. Velocities are for the γ ray of 23.87 keV. The splitting has the sign of eQVzz, for the excited level's tabulated quadrupole moment Q of −132 mb (Stone, IAEA, INDC(NDS)-0833, 2021).", "The isomer shift is against CaSnO₃ or SnO₂, from the density at the nucleus by a straight line that is fitted to the measured shifts of 27 sites. How well it ranks similar crystals hasn't been tested.", "Spin–orbit coupling is left out, which can move the gradients at and beside Ta and Sn. In our tests it moved some heavy elements' by next to nothing, and Bi's in Bi₂Se₃ by over half."], "values": {"sites": {"Sn": {"isomer_shift_mm_per_s": 1.52, "quadrupole_splitting_mm_per_s": 0.51, "Vzz_1e21_V_per_m2": -6.15, "asymmetry": 0, "Vzz_axis": "along c (along its bonds to Nb and Ta)"}}}, "structure": {"cell": {"a": 3.547, "c": 9.087}, "sites": [["Ta", "2a", 0, 0, 0], ["Nb", "2a", 0, 0, 0.3471], ["Sn", "2a", 0, 0, 0.6738]], "relaxed_in": "r²SCAN", "starting_structure": "a calculated one from the Alexandria database"}, "ground_state": {"method": "r²SCAN", "program": "dft", "energy_above_hull_meV_per_atom": 34, "magnetic_order": "none"}, "notes_on_the_results": {"notes": ["By Löwdin's projections, Sn's valence shell holds 1.25 s and 2.89 p electrons, of which the p orbital along the axis of Vzz holds 1.02 electrons, and the two across it 0.94 each on average. These counts move charge from anions to cations, so they compare only between sites with like neighbours, and to about 0.03 electron. In our tests an imbalance of under 0.2 electron followed the gradient poorly. In a few test crystals an s electron was worth about +3.6 mm/s of shift, and a p electron −0.4."]}, "run_times": {"this_property": ["r²SCAN single point with electric field gradients (3 atoms, 18,432 k-points): 17 s on 16 vCPUs (AMD EPYC).", "r²SCAN single point with electric field gradients (3 atoms, 6,912 k-points): 24 s on 4 vCPUs (AMD EPYC).", "r²SCAN single point (3 atoms, 4,000 k-points): 19 s on 4 vCPUs (AMD EPYC).", "Together these used 7.4 vCPU-minutes."]}}